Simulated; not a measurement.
{"formula": "Tl2AlCr2Se6", "space_group": "C2/m", "property": "magnetic ground state among collinear orders", "method": {"name": "r²SCAN", "program": "dft", "known_error": "On metals of V to Ni other than oxides and halides in our tests, it told rightly whether a magnet has a net moment or is an antiferromagnet in 82 of 96, made strong magnets' net moments 14% too large on average, and gave moments to 13 of 22 that have no magnetic order. Its competing phases and elements may have used any of our builds. Put on one zero, their energies agreed within 0.13 meV per atom in nine of ten, but about one magnetic run in fifty ended in another state."}, "notes": ["The moments are spins alone, and a site's is that within a sphere whose radius is about 0.4 of its atom's shortest bond.", "A label such as Se1 counts that element's sites, in the structure's order.", "The values with spin–orbit coupling rest on a further run, with no atom moved and the spins started along c. All the others leave it out.", "The polarisation is averaged over about 0.1 eV.", "Moments that are too large can reverse the polarisation's sign, as they do in iron.", "In our tests r²SCAN made most magnetic metals' net moments too large, a few by over half. A weak moment can be several times too large, and even a large one may not be real.", "Without a U, r²SCAN can turn an insulating sulfide or selenide with moments into a metal, as r²SCAN did GaV₄S₈ in our tests, though most such metals had no gap in HSE06 either."], "caution": "Some of these results are doubtful; see the notes after them.", "structure": {"cell": {"a": 6.458, "b": 11.287, "c": 7.717, "beta": 106.57}, "sites": [["Tl", "4g", 0, 0.1645, 0], ["Al", "2c", 0, 0, 0.5], ["Cr", "4h", 0, 0.3296, 0.5], ["Se", "4i", 0.2727, 0, 0.3198], ["Se", "8j", 0.2304, 0.1672, 0.685]], "relaxed_in": "r²SCAN", "starting_structure": "a calculated one from the Alexandria database"}, "values": {"magnetic_order": "ferromagnetic", "kind_of_order_is_decided_in_this_method": true, "net_moment_μB_per_formula_unit": 5.54, "magnetisation_T": 0.24, "site_moments_μB": {"Al": 0.04, "Cr": 2.89, "Se1": -0.09, "Se2": -0.11}, "spin_polarisation_at_fermi_level_percent": 56, "with_spin_orbit": {"sizes_of_spin_moments_μB": {"Cr": 2.89}, "net_spin_moment_μB_per_formula_unit": 5.58}, "without_it_on_the_same_k_points": {"sizes_of_spin_moments_μB": {"Cr": 2.89}, "net_spin_moment_μB_per_formula_unit": 5.56}, "list_of_orders": [{"order": "parallel spins", "energy_meV_per_magnetic_atom": 0}, {"order": "spins opposed in none of the Cr–Cr pairs at 3.69 Å, none at 3.85 Å and all at 7.69 Å", "energy_meV_per_magnetic_atom": 14.4}, {"order": "spins opposed in none of the Cr–Cr pairs at 3.69 Å, all at 3.85 Å and none at 7.69 Å", "energy_meV_per_magnetic_atom": 22}, {"order": "spins opposed in 1/4 of the Cr–Cr pairs at 3.69 Å, half at 3.85 Å and 1/4 at 7.69 Å", "energy_meV_per_magnetic_atom": 23}, {"order": "spins opposed in all of the Cr–Cr pairs at 3.69 Å, none at 3.85 Å and none at 7.69 Å", "energy_meV_per_magnetic_atom": 42}]}, "ground_state": {"method": "r²SCAN", "program": "dft", "energy_above_hull_meV_per_atom": 44}, "notes_on_the_results": {"notes": ["By their coarse meshes of k-points, the list's energies can be several meV off.", "This is the lowest state found from 12 collinear starts. The list's distances and energies, per Cr, are from rougher runs with fewer k-points, on the structure relaxed from parallel spins. With the two compared states relaxed and with the full k-points, the best other state lies 13.1 meV per Cr higher. The list leaves out further states, from +24 up.", "The ground state's Fermi level lies about 0.8 eV below a gap of about 0.3 eV, with 1 hole between them for every 11 atoms."]}}